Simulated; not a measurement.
{"material": "β-Ga₂O₃/β-Al₁.₂₅In₀.₂₅Ga₀.₅O₃ on β-Ga₂O₃(001)", "family": "junctions of β-Ga₂O₃'s alloys", "design": {"substrate": "beta-Ga2O3", "face": "001", "first": "beta-Ga2O3", "second": "beta-Al1.25In0.25Ga0.5O3"}, "junction": "β-Ga₂O₃/β-Al₁.₂₅In₀.₂₅Ga₀.₅O₃ on β-Ga₂O₃(001)", "structure": "β-gallia", "substrate": "β-Ga₂O₃", "face": "(001)", "method": {"program": "dft", "version": "0.2.0 for most permittivities and relaxations of superlattices", "settings": "PAW at 520 eV. Each layer is relaxed in r²SCAN as a strained bulk crystal. Its band edges are those of a dielectric-dependent hybrid, which is PBE0 with its share of exact exchange set once to the inverse of the layer's electronic permittivity in r²SCAN. r²SCAN adds the shifts from a finer k-mesh and from spin–orbit coupling. The potentials at the atoms of an r²SCAN superlattice line up the two layers, whose middles are held while the interfaces relax, and the barriers are the mean of its two interfaces'."}, "check_against_measurements": {"summary": "The barrier for electrons was compared with 10 measured junctions of β-(Al,Ga)₂O₃ on β-Ga₂O₃ (Bhuiyan et al., 2020, 2021 and 2023; Wakabayashi et al., 2018), each a valence offset from photoemission plus measured gaps, with up to 52% Al, which was rounded to eighths. Its mean error was 0.07 eV in a value and 0.12 eV in a change between two junctions, but nine of the ten come from one laboratory and are uncertain by 0.15 to 0.2 eV, and four are on (100), which isn't offered here since its calculated value depends by up to 0.2 eV on where the alloy's cell is cut. The barrier for holes, on which the type of alignment rests, failed its check, and the face's effect, alloys with In or more Al, other substrates and the gaps are unchecked.", "properties": {"barrier for electrons": {"bar": "met", "least_change_taken_as_resolved": "0.2 eV"}}, "failed": {"barrier for holes": "an error in a change of 0.133 eV, against a bar of 0.06 and 0.125 for predicting no change"}}, "warnings": "An alloy is one small ordered cell, the interfaces are undoped, and the atoms don't vibrate. Whether a layer could be grown, or would relax its strain, separate or take another structure, is untested.", "definitions": "The barrier for electrons is the second layer's conduction edge less the first's, and that for holes is the first's valence edge less the second's. Of the four methods, the last is the result, and the only one that the check against measurements speaks of. The substrate only sets the lattice in the plane. Strain is positive under tension, against a lattice that in an alloy is interpolated linearly between calculated ones.", "barriers_from_the_first_layer_into_the_second_eV": {"r²SCAN": {"electrons": 0.6, "holes": -0.061}, "HSE06": {"electrons": 0.516, "holes": -0.03}, "dielectric-dependent hybrid": {"electrons": 0.651, "holes": 0.231}, "that hybrid with spin–orbit coupling": {"electrons": 0.651, "holes": 0.231}}, "calculated_alignment": "straddling (type I)", "layers": [{"material": "β-Ga₂O₃", "is_an_ordered_model_of_an_alloy": false, "strains_along_the_cell_vectors_in_the_plane_percent": [0.0, 0.0], "principal_strains_in_the_plane_percent": [0.0, 0.0], "strain_along_the_growth_percent": -0.01, "mean_bonds_A": {"Ga–O": 1.998, "Ga–O in tetrahedra": 1.844}, "electronic_permittivity_r2scan": 3.77, "share_of_exact_exchange": 0.265, "orbitals_of_the_edges_r2scan": {"valence": {"O 2p": 0.986, "Ga 4p": 0.005, "Ga 3d": 0.007}, "conduction": {"O 2s": 0.318, "O 2p": 0.009, "Ga 4s": 0.66, "Ga 4p": 0.012}}, "gap_eV": {"r²SCAN": 3.023, "HSE06": 4.17, "dielectric-dependent hybrid": 5.04, "that hybrid with spin–orbit coupling": 5.041}, "structure_before_relaxing_A": {"symbols": ["O", "O", "O", "O", "O", "O", "O", "O", "O", "O", "O", "O", "Ga", "Ga", "Ga", "Ga", "Ga", "Ga", "Ga", "Ga"], "cell": [[12.254, 0.0, 0.0], [0.0, 3.039, 0.0], [-1.386625, 0.0, 5.641077]], "positions": [[1.869381, 0.0, 0.620518], [7.996381, 1.5195, 0.620518], [5.721621, 0.0, 1.449757], [11.848621, 1.5195, 1.449757], [9.528103, 0.0, 2.465151], [3.401103, 1.5195, 2.465151], [1.339272, 0.0, 3.175926], [7.466272, 1.5195, 3.175926], [5.145753, 0.0, 4.19132], [-0.981247, 1.5195, 4.19132], [8.997993, 0.0, 5.020559], [2.870993, 1.5195, 5.020559], [7.65224, 0.0, 1.771298], [1.52524, 1.5195, 1.771298], [3.215135, 0.0, 3.869779], [9.342135, 1.5195, 3.869779], [10.866882, 0.0, 1.156421], [4.739882, 1.5195, 1.156421], [0.000493, 0.0, 4.484656], [6.127493, 1.5195, 4.484656]]}, "structure_after_relaxing_A": {"symbols": ["O", "O", "O", "O", "O", "O", "O", "O", "O", "O", "O", "O", "Ga", "Ga", "Ga", "Ga", "Ga", "Ga", "Ga", "Ga"], "cell": [[12.254, 0.0, 0.0], [0.0, 3.039, 0.0], [-1.386338, 0.0, 5.640738]], "positions": [[1.861229, -0.0, 0.615715], [7.988229, 1.5195, 0.615715], [5.726313, -0.0, 1.445238], [11.853313, 1.5195, 1.445238], [9.524832, -0.0, 2.462098], [3.397832, 1.5195, 2.462098], [1.34283, -0.0, 3.178639], [7.46983, 1.5195, 3.178639], [5.141349, -0.0, 4.1955], [-0.985651, 1.5195, 4.1955], [9.006433, -0.0, 5.025023], [2.879433, 1.5195, 5.025023], [7.636168, -0.0, 1.773907], [1.509168, 1.5195, 1.773907], [3.231494, -0.0, 3.866831], [9.358494, 1.5195, 3.866831], [10.86025, -0.0, 1.157464], [4.73325, 1.5195, 1.157464], [0.007411, -0.0, 4.483274], [6.134411, 1.5195, 4.483274]]}}, {"material": "β-Al₁.₂₅In₀.₂₅Ga₀.₅O₃", "is_an_ordered_model_of_an_alloy": true, "strains_along_the_cell_vectors_in_the_plane_percent": [0.8, 1.13], "principal_strains_in_the_plane_percent": [0.8, 1.13], "strain_along_the_growth_percent": -0.26, "mean_bonds_A": {"In–O": 2.134, "Al–O": 1.962, "Al–O in tetrahedra": 1.788, "Ga–O in tetrahedra": 1.844}, "electronic_permittivity_r2scan": 3.31, "share_of_exact_exchange": 0.302, "orbitals_of_the_edges_r2scan": {"valence": {"O 2p": 0.978, "Al 3p": 0.013}, "conduction": {"O 2s": 0.276, "O 2p": 0.113, "In 5s": 0.172, "In 5p": 0.006, "Al 3s": 0.158, "Al 3p": 0.015, "Ga 4s": 0.255}}, "gap_eV": {"r²SCAN": 3.562, "HSE06": 4.656, "dielectric-dependent hybrid": 5.923, "that hybrid with spin–orbit coupling": 5.923}, "structure_before_relaxing_A": {"symbols": ["O", "O", "O", "O", "O", "O", "O", "O", "O", "O", "O", "O", "In", "Al", "Al", "Al", "Al", "Ga", "Al", "Ga"], "cell": [[12.254, 0.0, 0.0], [0.0, 3.039, 0.0], [-1.330361, 0.0, 5.552878]], "positions": [[1.87557, 0.0, 0.610817], [8.00257, 1.5195, 0.610817], [5.736081, 0.0, 1.42709], [11.863081, 1.5195, 1.42709], [9.55269, 0.0, 2.426608], [3.42569, 1.5195, 2.426608], [1.370949, 0.0, 3.12627], [7.497949, 1.5195, 3.12627], [5.187558, 0.0, 4.125788], [-0.939442, 1.5195, 4.125788], [9.048069, 0.0, 4.942061], [2.921069, 1.5195, 4.942061], [7.669907, 0.0, 1.743604], [1.542907, 1.5195, 1.743604], [3.253733, 0.0, 3.809274], [9.380733, 1.5195, 3.809274], [10.878416, 0.0, 1.13834], [4.751416, 1.5195, 1.13834], [0.045223, 0.0, 4.414538], [6.172223, 1.5195, 4.414538]]}, "structure_after_relaxing_A": {"symbols": ["O", "O", "O", "O", "O", "O", "O", "O", "O", "O", "O", "O", "In", "Al", "Al", "Al", "Al", "Ga", "Al", "Ga"], "cell": [[12.254, 0.0, 0.0], [0.0, 3.039, 0.0], [-1.34444, 0.0, 5.570399]], "positions": [[1.771008, -0.0, 0.628531], [8.062041, 1.5195, 0.434222], [5.576227, -0.0, 1.355261], [11.888185, 1.5195, 1.47193], [9.754545, 0.0, 2.533403], [3.273095, 1.5195, 2.394909], [1.315304, 0.0, 3.160436], [7.612996, 1.5195, 3.314046], [5.032021, -0.0, 4.028404], [-0.846893, 1.5195, 4.206352], [9.286461, 0.0, 5.048978], [2.86905, 1.5195, 4.842775], [7.683323, 0.0, 1.777602], [1.46433, 1.5195, 1.759263], [3.148393, -0.0, 3.738991], [9.542358, 1.5195, 3.937216], [10.997021, 0.0, 1.215784], [4.582564, 1.5195, 1.060501], [0.041254, 0.0, 4.460931], [6.042311, 1.5195, 4.334452]]}}], "superlattice": {"thicknesses_A": {"β-Al₁.₂₅In₀.₂₅Ga₀.₅O₃": 13.9, "β-Ga₂O₃": 14.1}, "atoms_held": [1, 4, 7, 10, 13, 16, 19, 21, 23, 25, 26, 28, 31, 34, 37, 39, 41, 44, 46, 48, 51, 53, 54, 56, 58, 60, 63, 66, 69, 72, 75, 78, 80, 82, 85, 88, 91, 93, 95, 98], "structure_before_relaxing_A": {"symbols": ["O", "O", "O", "O", "O", "O", "O", "O", "O", "O", "O", "O", "O", "O", "O", "O", "O", "O", "O", "O", "O", "O", "O", "O", "O", "O", "O", "O", "O", "O", "In", "In", "In", "Al", "Al", "Al", "Al", "Al", "Al", "Al", "Al", "Al", "Al", "Ga", "Ga", "Ga", "Al", "Al", "Ga", "Ga", "O", "O", "O", "O", "O", "O", "O", "O", "O", "O", "O", "O", "O", "O", "O", "O", "O", "O", "O", "O", "O", "O", "O", "O", "O", "O", "O", "O", "O", "O", "Ga", "Ga", "Ga", "Ga", "Ga", "Ga", "Ga", "Ga", "Ga", "Ga", "Ga", "Ga", "Ga", "Ga", "Ga", "Ga", "Ga", "Ga", "Ga", "Ga"], "cell": [[12.254, 0.0, 0.0], [0.0, 3.039, 0.0], [5.427055, 0.0, 28.027842]], "positions": [[1.771008, 0.0, 0.628531], [12.680568, 0.0, 6.19893], [11.336128, 0.0, 11.769329], [8.062041, 1.5195, 0.434222], [6.717601, 1.5195, 6.004621], [5.373161, 1.5195, 11.57502], [5.576227, 0.0, 1.355261], [4.231787, 0.0, 6.92566], [2.887347, 0.0, 12.496059], [11.888185, 1.5195, 1.47193], [10.543745, 1.5195, 7.042329], [9.199305, 1.5195, 12.612728], [9.754545, 0.0, 2.533403], [8.410105, 0.0, 8.103802], [7.065665, 0.0, 13.674201], [3.273095, 1.5195, 2.394909], [1.928655, 1.5195, 7.965308], [12.838215, 1.5195, 13.535707], [1.315304, 0.0, 3.160436], [12.224864, 0.0, 8.730835], [7.612996, 1.5195, 3.314046], [6.268556, 1.5195, 8.884445], [5.032021, 0.0, 4.028404], [3.687581, 0.0, 9.598803], [11.407107, 1.5195, 4.206352], [10.062667, 1.5195, 9.776751], [9.286461, 0.0, 5.048978], [7.942021, 0.0, 10.619377], [2.86905, 1.5195, 4.842775], [13.77861, 1.5195, 10.413174], [7.683323, 0.0, 1.777602], [6.338883, 0.0, 7.348001], [4.994443, 0.0, 12.9184], [1.46433, 1.5195, 1.759263], [12.37389, 1.5195, 7.329662], [11.02945, 1.5195, 12.900061], [3.148393, 0.0, 3.738991], [1.803953, 0.0, 9.30939], [9.542358, 1.5195, 3.937216], [8.197918, 1.5195, 9.507615], [10.997021, 0.0, 1.215784], [9.652581, 0.0, 6.786183], [8.308141, 0.0, 12.356582], [4.582564, 1.5195, 1.060501], [3.238124, 1.5195, 6.6309], [14.147684, 1.5195, 12.201299], [12.295254, 0.0, 4.460931], [10.950814, 0.0, 10.03133], [6.042311, 1.5195, 4.334452], [4.697871, 1.5195, 9.904851], [10.06096, 0.0, 17.362082], [8.674622, 0.0, 23.00282], [3.93396, 1.5195, 17.362082], [14.801622, 1.5195, 23.00282], [13.926044, 0.0, 18.191605], [12.539706, 0.0, 23.832343], [7.799044, 1.5195, 18.191605], [6.412706, 1.5195, 23.832343], [5.470563, 0.0, 19.208465], [16.338225, 0.0, 24.849203], [11.597563, 1.5195, 19.208465], [10.211225, 1.5195, 24.849203], [10.928899, 0.0, 14.284268], [9.542561, 0.0, 19.925006], [8.156223, 0.0, 25.565744], [4.801899, 1.5195, 14.284268], [15.669561, 1.5195, 19.925006], [14.283223, 1.5195, 25.565744], [14.727418, 0.0, 15.301129], [13.34108, 0.0, 20.941867], [11.954742, 0.0, 26.582605], [8.600418, 1.5195, 15.301129], [7.21408, 1.5195, 20.941867], [5.827742, 1.5195, 26.582605], [6.338502, 0.0, 16.130652], [4.952164, 0.0, 21.77139], [15.819826, 0.0, 27.412128], [12.465502, 1.5195, 16.130652], [11.079164, 1.5195, 21.77139], [9.692826, 1.5195, 27.412128], [15.835899, 0.0, 18.520274], [14.449561, 0.0, 24.161012], [9.708899, 1.5195, 18.520274], [8.322561, 1.5195, 24.161012], [12.817563, 0.0, 14.97246], [11.431225, 0.0, 20.613198], [10.044887, 0.0, 26.253936], [6.690563, 1.5195, 14.97246], [5.304225, 1.5195, 20.613198], [16.171887, 1.5195, 26.253936], [6.805981, 0.0, 17.903831], [5.419643, 0.0, 23.544569], [12.932981, 1.5195, 17.903831], [11.546643, 1.5195, 23.544569], [9.59348, 0.0, 15.588903], [8.207142, 0.0, 21.229641], [6.820804, 0.0, 26.870379], [3.46648, 1.5195, 15.588903], [14.334142, 1.5195, 21.229641], [12.947804, 1.5195, 26.870379]]}, "structure_after_relaxing_A": {"symbols": ["O", "O", "O", "O", "O", "O", "O", "O", "O", "O", "O", "O", "O", "O", "O", "O", "O", "O", "O", "O", "O", "O", "O", "O", "O", "O", "O", "O", "O", "O", "In", "In", "In", "Al", "Al", "Al", "Al", "Al", "Al", "Al", "Al", "Al", "Al", "Ga", "Ga", "Ga", "Al", "Al", "Ga", "Ga", "O", "O", "O", "O", "O", "O", "O", "O", "O", "O", "O", "O", "O", "O", "O", "O", "O", "O", "O", "O", "O", "O", "O", "O", "O", "O", "O", "O", "O", "O", "Ga", "Ga", "Ga", "Ga", "Ga", "Ga", "Ga", "Ga", "Ga", "Ga", "Ga", "Ga", "Ga", "Ga", "Ga", "Ga", "Ga", "Ga", "Ga", "Ga"], "cell": [[12.254, 0.0, 0.0], [0.0, 3.039, 0.0], [5.427055, 0.0, 28.027842]], "positions": [[1.782542, 0.0, 0.678528], [12.680568, 0.0, 6.19893], [11.349406, 0.0, 11.753876], [8.126856, 1.5195, 0.423191], [6.717601, 1.5195, 6.004621], [5.347726, 1.5195, 11.567961], [5.588099, 0.0, 1.374432], [4.231787, 0.0, 6.92566], [2.845852, 0.0, 12.494011], [11.880677, 1.5195, 1.441315], [10.543745, 1.5195, 7.042329], [9.198777, 1.5195, 12.613336], [9.758911, 0.0, 2.540976], [8.410105, 0.0, 8.103802], [7.015463, 0.0, 13.591861], [3.274618, 1.5195, 2.416243], [1.928655, 1.5195, 7.965308], [12.845174, 1.5195, 13.533112], [1.31126, 0.0, 3.165355], [12.224864, 0.0, 8.730835], [7.609981, 1.5195, 3.303364], [6.268556, 1.5195, 8.884445], [5.030546, 0.0, 4.03758], [3.687581, 0.0, 9.598803], [11.409915, 1.5195, 4.201454], [10.062667, 1.5195, 9.776751], [9.286461, 0.0, 5.048978], [7.943454, 0.0, 10.6088], [2.86905, 1.5195, 4.842775], [13.773172, 1.5195, 10.403675], [7.69759, 0.0, 1.757153], [6.338883, 0.0, 7.348001], [4.925374, 0.0, 12.895172], [1.455198, 1.5195, 1.783643], [12.37389, 1.5195, 7.329662], [11.039717, 1.5195, 12.884136], [3.152783, 0.0, 3.746667], [1.803953, 0.0, 9.30939], [9.539848, 1.5195, 3.933919], [8.197918, 1.5195, 9.507615], [10.9779, 0.0, 1.204408], [9.652581, 0.0, 6.786183], [8.308033, 0.0, 12.338703], [4.592208, 1.5195, 1.096649], [3.238124, 1.5195, 6.6309], [14.128426, 1.5195, 12.190947], [12.295254, 0.0, 4.460931], [10.951837, 0.0, 10.021698], [6.042311, 1.5195, 4.334452], [4.695418, 1.5195, 9.893898], [10.094458, 0.0, 17.381109], [8.674622, 0.0, 23.00282], [3.918017, 1.5195, 17.369309], [14.801622, 1.5195, 23.00282], [13.926044, 0.0, 18.191605], [12.549369, 0.0, 23.845837], [7.799044, 1.5195, 18.191605], [6.40876, 1.5195, 23.806484], [5.470563, 0.0, 19.208465], [16.352745, 0.0, 24.874264], [11.597563, 1.5195, 19.208465], [10.196981, 1.5195, 24.826858], [10.887081, 0.0, 14.243343], [9.542561, 0.0, 19.925006], [8.130949, 0.0, 25.5427], [4.823642, 1.5195, 14.422144], [15.669561, 1.5195, 19.925006], [14.315319, 1.5195, 25.563131], [14.685865, 0.0, 15.267543], [13.34108, 0.0, 20.941867], [11.897807, 0.0, 26.550123], [8.645121, 1.5195, 15.369162], [7.21408, 1.5195, 20.941867], [5.866713, 1.5195, 26.570335], [6.384595, 0.0, 16.144842], [4.952164, 0.0, 21.77139], [15.95149, 0.0, 27.513099], [12.448107, 1.5195, 16.118739], [11.079164, 1.5195, 21.77139], [9.593246, 1.5195, 27.353312], [15.835899, 0.0, 18.520274], [14.484789, 0.0, 24.163251], [9.708899, 1.5195, 18.520274], [8.30038, 1.5195, 24.149738], [12.762599, 0.0, 14.942454], [11.431225, 0.0, 20.613198], [9.99901, 0.0, 26.208936], [6.765405, 1.5195, 15.010397], [5.304225, 1.5195, 20.613198], [16.200341, 1.5195, 26.323267], [6.81329, 0.0, 17.917552], [5.419643, 0.0, 23.544569], [12.923868, 1.5195, 17.899311], [11.546643, 1.5195, 23.544569], [9.629232, 0.0, 15.612035], [8.207142, 0.0, 21.229641], [6.837191, 0.0, 26.901651], [3.407373, 1.5195, 15.621894], [14.334142, 1.5195, 21.229641], [12.90653, 1.5195, 26.761663]]}}, "run_times": ["r²SCAN relaxation of a strained layer in the DFT code (20 atoms): 25 s on 16 vCPUs (AMD EPYC).", "r²SCAN bands and permittivity of a strained layer in the DFT code (20 atoms): 334 s on 16 vCPUs (AMD EPYC).", "r²SCAN, HSE06, dielectric-dependent hybrid and spin–orbit levels of a strained layer in the DFT code (20 atoms): 135 s on 16 vCPUs (Intel Xeon).", "r²SCAN relaxation of a strained layer in the DFT code (20 atoms): 57 s on 16 vCPUs (Intel Xeon).", "r²SCAN bands and permittivity of a strained layer in the DFT code (20 atoms): 68 s on 16 vCPUs (AMD EPYC).", "r²SCAN, HSE06, dielectric-dependent hybrid and spin–orbit levels of a strained layer in the DFT code (20 atoms): 156 s on 16 vCPUs (AMD EPYC).", "r²SCAN relaxation of the superlattice (100 atoms): 106 s on 16 vCPUs (Intel Xeon)."]}